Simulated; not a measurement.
{"formula": "Sc6Rh7Al16", "space_group": "Fm-3m", "property": "Bader charges", "method": {"name": "r²SCAN, with Bader's analysis of the density", "program": "our DFT code", "known_error": "In our tests on over 100 crystals, our DFT code's and VASP's mean charges of an element differed by 0.01 e in the median, and by about 0.3 e at most, in perchlorates, where our DFT code's match a calculation with all the electrons."}, "notes": ["Sites are numbered by element in the order of the structure's list, and are given only where an element's atoms differ by 0.05 e or more.", "A Bader charge is not an oxidation state: in a salt it's usually smaller, and in an alloy it also counts how the atoms share the space.", "Our own script averages the atoms' charges, and gives any maximum of the density on a bond between two like atoms of a non-metal or metalloid to those atoms.", "Electrons between the atoms, as in an electride, count as an atom's unless the density has a maximum there."], "structure": {"cell": {"a": 12.3}, "sites": [["Sc", "24e", 0.2949, 0, 0], ["Rh", "4a", 0, 0, 0], ["Rh", "24d", 0, 0.25, 0.25], ["Al", "32f", 0.1197, 0.1197, 0.1197], ["Al", "32f", 0.3327, 0.3327, 0.3327]], "relaxed_in": "r²SCAN", "starting_structure": "a calculated one from the Materials Project"}, "values": {"mean_charges_e": {"Sc": 1.43, "Rh": -4.37, "Al": 1.38}, "charges_of_unlike_sites_e": {"Rh1": -4.22, "Rh2": -4.4, "Al1": 1.53, "Al2": 1.23}, "mean_basin_volumes_Å3": {"Sc": 13.0, "Rh": 34.0, "Al": 9.3}}, "ground_state": {"method": "r²SCAN", "program": "our DFT code", "energy_above_hull_meV_per_atom": 4, "magnetic_order": "none"}, "run_times": {"this_property": ["Our DFT code, r²SCAN single point with Bader charges (29 atoms, 6×6×6 k-mesh): 23 s on 16 vCPUs (AMD EPYC)."]}}